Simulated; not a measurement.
{"formula": "Rb4KMg3F12", "space_group": "Im-3m", "property": "a calculation that gave no result", "of": {"calculation": "magnetocrystalline anisotropy", "settings": {"functional": "r2SCAN", "self-consistent": false}}, "method": {"name": "magnetocrystalline anisotropy, for the crystal as relaxed in r²SCAN", "program": "dft"}, "notes": ["The remaining notes are on the crystal's structure and ground state.", "Without a U, r²SCAN can turn an insulating oxide or halide with moments into a metal.", "r²SCAN can give a metal moments that are too large, or that the real one lacks, and can choose the wrong order."], "caution": "The crystal's structure or ground state is in some doubt; see the notes after the results.", "structure": {"cell": {"a": 8.521}, "sites": [["Rb", "8c", 0.25, 0.25, 0.25], ["K", "2a", 0, 0, 0], ["Mg", "6b", 0, 0.5, 0.5], ["F", "12d", 0.25, 0, 0.5], ["F", "12e", 0.2817, 0, 0]], "relaxed_in": "r²SCAN", "starting_structure": "a calculated one from the Alexandria database"}, "ground_state": {"method": "r²SCAN", "program": "dft", "energy_above_hull_meV_per_atom": 74, "magnetic_order": "ferromagnetic", "kind_of_order_is_decided_in_this_method": false}, "notes_on_the_results": {"notes": ["No orbital moments are given, since in r²SCAN the moments shrink to 0.09 μB or less, from 0.09 in the ground state. By its cubic symmetry the crystal has no anisotropy of second order.", "The remaining notes are on the crystal's structure and ground state.", "The magnetic order is undecided, since the lowest states are too close to rank with confidence.", "The ground state's Fermi level lies less than 0.1 eV below a gap of about 7.8 eV, with 1 hole between them for every 20 atoms. A functional without exact exchange, or a high symmetry, can spread out a carrier that the real crystal traps."]}, "run_times": {"this_calculation": ["r²SCAN single point with force-theorem magnetic anisotropy (20 atoms, 5×5×5 k-mesh, spin-polarised): 29 s on 16 vCPUs (Intel Xeon)."]}}